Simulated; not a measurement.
{"formula": "Hf2IrGe", "space_group": "P2_1/m", "property": "Bader charges", "method": {"name": "r²SCAN, with Bader's analysis of the density", "program": "our DFT code", "known_error": "In our tests on over 100 crystals, our DFT code's and VASP's mean charges of an element differed by 0.01 e in the median, and by about 0.3 e at most, in perchlorates, where our DFT code's match a calculation with all the electrons."}, "notes": ["A Bader charge is not an oxidation state: in a salt it's usually smaller, and in an alloy it also counts how the atoms share the space.", "Our own script averages the atoms' charges, and gives any maximum of the density on a bond between two like atoms of a non-metal or metalloid to those atoms.", "Electrons between the atoms, as in an electride, count as an atom's unless the density has a maximum there.", "The values leave out spin–orbit coupling."], "structure": {"cell": {"a": 5.373, "b": 3.982, "c": 7.472, "beta": 110.23}, "sites": [["Hf", "2e", 0.1831, 0.25, 0.4125], ["Hf", "2e", 0.7372, 0.25, 0.9391], ["Ir", "2e", 0.1287, 0.25, 0.7887], ["Ge", "2e", 0.6097, 0.25, 0.2934]], "relaxed_in": "r²SCAN", "starting_structure": "a calculated one from the Alexandria database"}, "values": {"mean_charges_e": {"Hf": 1.71, "Ir": -2.26, "Ge": -1.15}, "mean_basin_volumes_Å3": {"Hf": 14.0, "Ir": 25.6, "Ge": 21.5}}, "ground_state": {"method": "r²SCAN", "program": "our DFT code", "energy_above_hull_meV_per_atom": 24, "magnetic_order": "none"}, "notes_on_the_results": {"notes": ["The remaining notes are on the crystal's structure and ground state.", "The crystal lies 24 meV per atom above another structure of this formula, one from our own calculations in space group Pmmn."]}, "run_times": {"this_property": ["Our DFT code, r²SCAN single point with Bader charges (8 atoms, 616 k-points): 25 s on 16 vCPUs (AMD EPYC)."]}}